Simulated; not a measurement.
{"material": "amorphous Si₆₇Al₂₃Zr₁₀ oxynitride with 25% N", "family": "silicate glasses and oxynitrides", "design": {"base": "Si", "second": "Zr", "second_percent": 10, "third": "Al", "third_percent": 23, "fourth": null, "fourth_percent": 0, "nitrogen": 25}, "nominal_atomic_percent": {"Al": 8.6, "N": 15.66, "O": 46.97, "Si": 25.04, "Zr": 3.74}, "method": "One cell of this glass, which learned potentials quenched from the melt and DFT then relaxed. One cell's values scatter about the glass's. Springs kept the hot anions from pairing. So fast a quench leaves more disorder than a real glass has, and the composition may really crystallise or unmix. VASP then calculated the cells in r²SCAN+rVV10 at one k-point, without spin. A cell counts as relaxed if no force is over 0.15 eV/Å. A learned potential proposes how the ions follow a strain or a field, and directions in which it slides are pinned. That can leave one cell's modulus a fifth too high. The moduli are Voigt's averages, an upper bound. Neighbours are counted within 1.32 times the cation's usual distance to its three nearest anions, and their means are over the cations. The mean bond length averages each kind of bond's median. The formation energy is from the elements' crystals and molecules, whose runs had their own cutoff and k-meshes, with no correction. The electrons' responses are plain r²SCAN's. The spectrum is of independent electrons on a finer mesh, with the empty bands raised by HSE06's shift. Tauc's line is fitted where α is 30,000 to 200,000 per cm, and no gap is given where it ends well below the cells' lowest transitions. The index is at 633 nm, from ε∞ in a finite field, with that spectrum's dispersion.", "check_against_measurements": {"summary": "Against measurements on dense films and bulk glasses of oxides and oxynitrides, this method's mean error, and its root-mean-square error in a change, were: density 1% low and 5% (45 cases); Young's modulus 18% low and 21% (29 cases); index 1% high and 3% (34 cases); dielectric constant κ 3% low and 37% (76 cases); Tauc gap 13% low and 23% (31 cases, and 1 with no value). Over amorphous materials of all sorts, they were 1% high and 2% for 50 bond lengths, and 1% high and 13% for 53 coordination numbers. No formation energy or thermal conductivity was compared.", "properties": {"density": {"bar": "met", "least_change_taken_as_resolved": "12%"}, "Young's modulus": {"bar": "missed, with an error in a change of 21% (23% among films), against a bar of 11% and 64% for predicting no change", "least_change_taken_as_resolved": "26%"}, "refractive index": {"bar": "missed, with an error in a change of 4.1% among films, against a bar of 3.5% and 19% for predicting no change", "least_change_taken_as_resolved": "7%"}, "dielectric constant κ": {"bar": "missed, with an error in a change of 37% (45% among films), against a bar of 15% and 90% for predicting no change", "least_change_taken_as_resolved": "57%"}, "Tauc gap": {"bar": "missed, with an error in a change of 23%, against a bar of 9% and 39% for predicting no change", "least_change_taken_as_resolved": "26%"}, "mean bond length": {"bar": "missed, with an error in a change of 2.7% among films, against a bar of 2% and 22% for predicting no change", "least_change_taken_as_resolved": "4%"}, "mean coordination number": {"bar": "missed, with an error in a change of 13% (15% among films), against a bar of 10% and 69% for predicting no change", "least_change_taken_as_resolved": "17%"}}}, "atoms_in_the_cell": {"Al": 9, "N": 15, "O": 45, "Si": 24, "Zr": 3}, "density_g_per_cm3": 2.967, "youngs_modulus_gpa": 131.255, "mean_coordination": 4.194, "mean_bond_length_angstrom": 1.762, "formation_energy_ev_per_atom": -2.532, "bulk_modulus_gpa": 91.877, "shear_modulus_gpa": 52.007, "failures": [], "structure_from_the_learned_potential": {"cubic_cell_side_angstrom": 10.615, "positions_angstrom": {"Al": [[1.381, 0.871, 1.121], [5.896, 8.076, 5.907], [0.899, 8.626, 2.553], [2.723, 3.073, 0.521], [8.292, 2.204, 5.244], [3.909, 9.048, 3.333], [2.514, 7.196, 8.154], [9.502, 0.562, 8.242], [2.021, 0.715, 3.928]], "N": [[2.555, 2.806, 6.936], [7.298, 0.617, 5.63], [6.442, 7.104, 1.962], [0.2, 5.189, 0.496], [3.104, 0.039, 7.949], [5.765, 5.87, 10.145], [9.918, 1.598, 4.578], [0.697, 10.578, 2.685], [6.425, 7.095, 7.537], [0.863, 2.571, 0.862], [4.876, 7.78, 4.361], [4.069, 7.961, 8.938], [5.32, 9.559, 6.76], [3.692, 0.194, 3.476], [10.252, 7.237, 2.355]], "O": [[8.391, 6.292, 0.33], [2.33, 4.232, 1.998], [6.591, 3.419, 9.389], [1.983, 0.652, 5.675], [3.229, 1.507, 1.304], [4.258, 2.941, 3.228], [8.687, 1.023, 2.201], [9.384, 10.154, 6.818], [8.499, 5.724, 3.838], [4.667, 1.418, 6.101], [2.482, 5.691, 7.166], [1.905, 6.44, 9.611], [8.649, 5.768, 6.569], [9.493, 10.001, 9.508], [1.836, 2.558, 4.012], [7.15, 9.697, 1.689], [7.036, 1.133, 0.036], [2.021, 3.975, 9.273], [10.326, 5.023, 8.43], [4.281, 3.651, 0.082], [8.617, 1.905, 8.757], [4.579, 8.876, 1.514], [7.765, 8.318, 5.805], [2.932, 8.16, 6.684], [5.904, 5.354, 3.938], [10.57, 4.538, 3.029], [0.58, 1.024, 7.962], [1.035, 8.888, 8.425], [9.097, 3.134, 6.613], [2.957, 5.017, 4.443], [5.935, 1.284, 2.295], [9.118, 9.751, 4.104], [1.951, 8.388, 1.159], [6.195, 1.099, 8.155], [0.421, 6.616, 4.751], [7.133, 4.538, 1.807], [7.472, 3.272, 4.195], [9.185, 7.744, 8.08], [4.44, 4.428, 8.213], [1.597, 0.057, 10.25], [2.249, 8.347, 3.744], [3.931, 6.387, 2.21], [10.383, 7.729, 10.367], [6.385, 8.394, 10.145], [0.444, 4.401, 6.042]], "Si": [[8.06, 7.179, 7.101], [6.94, 5.875, 0.883], [9.738, 0.48, 3.343], [2.88, 3.72, 3.508], [7.238, 0.694, 1.551], [5.259, 4.287, 9.614], [3.168, 1.268, 6.684], [5.73, 7.297, 9.08], [5.934, 0.537, 6.64], [2.899, 4.173, 7.78], [8.419, 9.924, 5.577], [9.906, 6.635, 0.807], [9.734, 4.625, 6.932], [0.627, 4.01, 1.653], [10.104, 8.611, 9.083], [4.364, 1.431, 2.572], [7.113, 1.892, 9.234], [5.274, 6.623, 3.158], [7.301, 4.653, 3.462], [0.857, 5.119, 9.567], [3.942, 9.206, 7.619], [10.067, 6.038, 3.556], [6.178, 8.572, 1.146], [1.563, 10.524, 8.679]], "Zr": [[0.595, 2.393, 5.962], [3.326, 7.331, 0.55], [2.36, 6.762, 5.103]]}}, "structure_relaxed_by_dft": {"cubic_cell_side_angstrom": 10.587, "positions_angstrom": {"Al": [[1.387, 0.863, 1.114], [5.877, 8.045, 5.892], [0.891, 8.594, 2.557], [2.712, 3.07, 0.518], [8.272, 2.187, 5.22], [3.894, 9.025, 3.325], [2.468, 7.214, 8.146], [9.476, 0.56, 8.206], [2.018, 0.709, 3.917]], "N": [[2.553, 2.814, 6.911], [7.285, 0.597, 5.588], [6.426, 7.083, 1.964], [0.183, 5.172, 0.506], [3.108, 0.054, 7.937], [5.741, 5.856, 10.123], [9.901, 1.587, 4.563], [0.707, 10.547, 2.676], [6.404, 7.076, 7.521], [0.858, 2.557, 0.871], [4.858, 7.764, 4.354], [4.053, 7.947, 8.922], [5.319, 9.533, 6.744], [3.692, 0.198, 3.476], [10.214, 7.219, 2.359]], "O": [[8.362, 6.275, 0.317], [2.32, 4.229, 1.988], [6.585, 3.425, 9.35], [1.982, 0.652, 5.664], [3.222, 1.497, 1.289], [4.256, 2.944, 3.206], [8.678, 1.031, 2.189], [9.369, 10.114, 6.793], [8.457, 5.699, 3.833], [4.667, 1.421, 6.076], [2.451, 5.696, 7.164], [1.895, 6.416, 9.597], [8.615, 5.742, 6.539], [9.456, 9.969, 9.467], [1.834, 2.552, 4.001], [7.153, 9.676, 1.68], [7.024, 1.135, 0.023], [2.015, 3.959, 9.261], [10.286, 4.999, 8.412], [4.276, 3.628, 0.08], [8.626, 1.919, 8.741], [4.573, 8.862, 1.519], [7.748, 8.286, 5.785], [2.926, 8.158, 6.666], [5.867, 5.325, 3.931], [10.54, 4.53, 3.042], [0.582, 1.017, 7.938], [1.046, 8.842, 8.4], [9.067, 3.116, 6.585], [2.947, 5.013, 4.437], [5.932, 1.29, 2.285], [9.111, 9.71, 4.078], [1.942, 8.355, 1.164], [6.209, 1.103, 8.119], [0.395, 6.615, 4.77], [7.098, 4.511, 1.794], [7.442, 3.242, 4.173], [9.176, 7.702, 8.048], [4.426, 4.443, 8.192], [1.589, 0.032, 10.227], [2.237, 8.329, 3.742], [3.91, 6.379, 2.208], [10.357, 7.71, 10.345], [6.373, 8.372, 10.119], [0.446, 4.397, 6.026]], "Si": [[8.033, 7.15, 7.082], [6.915, 5.858, 0.882], [9.73, 0.474, 3.323], [2.876, 3.719, 3.495], [7.23, 0.7, 1.54], [5.247, 4.28, 9.59], [3.172, 1.279, 6.668], [5.706, 7.279, 9.061], [5.931, 0.532, 6.61], [2.885, 4.181, 7.764], [8.406, 9.883, 5.546], [9.872, 6.618, 0.813], [9.7, 4.606, 6.913], [0.611, 3.992, 1.659], [10.078, 8.577, 9.055], [4.357, 1.427, 2.559], [7.114, 1.901, 9.202], [5.254, 6.607, 3.157], [7.263, 4.626, 3.451], [0.842, 5.1, 9.554], [3.944, 9.192, 7.606], [10.025, 6.029, 3.566], [6.17, 8.551, 1.15], [1.569, 10.496, 8.655]], "Zr": [[0.602, 2.393, 5.941], [3.325, 7.313, 0.543], [2.344, 6.755, 5.107]]}}, "run_times": ["melt and quench on the learned potential PET-MAD-S 1.6 (with VASP's single points, to correct its pressure), 6 runs (96 to 102 atoms): 2,945 to 8,574 s each on 4 vCPUs (Intel Xeon).", "r²SCAN+rVV10 relaxation in VASP, 6 runs (96 to 102 atoms): 221 to 475 s each on 16 vCPUs (AMD EPYC).", "r²SCAN response to a field in VASP, 4 runs (99 atoms): 1,698 to 2,123 s each on 16 vCPUs (AMD EPYC).", "r²SCAN+rVV10 force constants in VASP, 4 runs (99 atoms): 383 to 577 s each on 16 vCPUs (AMD EPYC).", "r²SCAN+rVV10 elastic constants in VASP, 6 runs (96 to 102 atoms): 734 to 3,892 s each on 16 vCPUs (AMD EPYC, Intel Xeon).", "HSE06 levels in VASP, 4 runs (99 atoms): 117 to 168 s each on 16 vCPUs (AMD EPYC, Intel Xeon).", "r²SCAN optical spectrum in VASP, 4 runs (99 atoms): 406 to 756 s each on 16 vCPUs (AMD EPYC).", "r²SCAN response to a field in VASP (again, by damped steps, as the Born charges had missed their sum rule) (99 atoms): 1,670 s on 16 vCPUs (AMD EPYC)."]}